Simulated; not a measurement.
{"formula": "HfV2Mo", "space_group": "Immm", "property": "magnetic moments under pressure", "method": {"name": "r²SCAN, from cells of slightly less and more volume with the shape and atoms relaxed, at 0 K", "program": "dft", "known_error": "In our tests of r²SCAN on three strongly magnetic metals, the net moment's fall with pressure was within 12% of the measured one in two of them, but three times too small in YFe₂, and in 29 crystals whose d ln m/d ln V was 1 or more, another meta-GGA found no magnetic order in half, and typically differed by a factor of two in the rest."}, "notes": ["r²SCAN can give V, Cr or Mn moments that are too large, or that the real metal lacks, and may then make it far too soft. In one test, on ten metals in which a third or more of the atoms were of those elements and had at least 1 μB, three bulk moduli were 24 to 43% below the measured ones, and the rest within 18%.", "The values leave out spin–orbit coupling.", "The remaining notes are on the crystal's structure and ground state.", "r²SCAN can give a metal moments that are too large, or that the real one lacks, and can choose the wrong order."], "values": {"log_moment_slope_with_log_volume": 4.45, "hydrostatic_bulk_modulus_GPa": 125}, "structure": {"cell": {"a": 3.2, "b": 4.633, "c": 8.861}, "sites": [["Hf", "2a", 0, 0, 0], ["V", "4j", 0.5, 0, 0.2716], ["Mo", "2c", 0.5, 0.5, 0]], "relaxed_in": "r²SCAN", "starting_structure": "a guess, made by putting other elements into a structure that a learned potential had relaxed, and scaling its cell"}, "ground_state": {"method": "r²SCAN", "program": "dft", "energy_above_hull_meV_per_atom": 148, "magnetic_order": "antiferromagnetic"}, "notes_on_the_results": {"notes": ["With 2% less and more volume (steps of 0.02 in ln V), and the shape and atoms relaxed, in the same magnetic order, the pressure changes by +2.55 and −2.45 GPa, which is a bulk modulus of 125 GPa. Each 1% of volume changes a by 0.40%, b by 0.33% and c by 0.28%.", "The integral of the spin density's size, which is 0.94 μB per atom, changes by −9.63% when squeezed and by +8.17% when stretched, so d ln m/d ln V is 4.45."]}, "run_times": {"this_property": ["r²SCAN relaxation in a fixed cell, 8 runs (8 atoms, 672 k-points, spin-polarised): from 22 s (1 step) to 48 s (3 steps) on 16 vCPUs, summing to 5.0 min."]}}